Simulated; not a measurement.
{"formula": "Tl2SeBr4Cl2", "space_group": "I4/mmm", "property": "relaxed structure and formation energy", "method": {"name": "r²SCAN+rVV10", "program": "our DFT code"}, "notes": ["The values with spin–orbit coupling rest on a further run, with no atom moved. All the others leave it out. In our tests on six compounds, our DFT code and VASP differed by 0.01 eV per atom on average in the coupling's effect on the formation energy.", "The hull is built from a list of measured and predicted phases of these elements, in the same method. Most of those were relaxed by a learned potential and then loosely by DFT, which in a few left the potential's cell as it was.", "Without spin–orbit coupling, which lowers free atoms of Tl, Pb, Bi and Po, the cohesive energy is too high.", "Our list of phases has no other structure of this formula, so none was compared.", "Without spin–orbit coupling, the gap in r²SCAN+rVV10 of a halide of Tl or Pb is typically about 10% too narrow."], "values": {"formation_energy_eV_per_atom": -0.663, "energy_above_hull_meV_per_atom": 2, "cohesive_energy_eV_per_atom": 2.44, "band_gap_eV": 1.92, "gap_is_direct": false, "least_direct_gap_eV": 2.21, "density_g_per_cm3": 5.62, "volume_Å3_per_atom": 28.84, "magnetic_order": "none", "formation_energy_with_spin_orbit_eV_per_atom": -0.619, "band_gap_with_spin_orbit_eV": 1.88, "least_direct_gap_with_spin_orbit_eV": 2.13, "dimensions_of_bonding": 3, "is_polar": false, "nearest_neighbours_Å": {"Se–Cl": 2.4, "Se–Br": 2.57, "Tl–Br": 3.56}, "neighbours": {"Tl": "8 Br at 3.56 Å [distorted TlBr₈ cube]", "Se": "2 Cl at 2.40 Å and 4 Br at 2.57 Å [SeCl₂Br₄ octahedron]", "Br": "1 Se at 2.57 Å and 4 Tl at 3.56 Å", "Cl": "1 Se at 2.40 Å"}, "shortest_distances_of_other_pairs_Å": {"Tl–Cl": 3.63}, "lowest_mixture_of_other_formulas": [{"formula": "Tl2SeBr6", "space_group": "P4/mnc", "share_of_atoms": 0.667, "formation_energy_eV_per_atom": -0.554, "structure_is_by_analogy": true}, {"formula": "Tl2SeCl6", "space_group": "Fm-3m", "share_of_atoms": 0.333, "formation_energy_eV_per_atom": -0.886, "structure_is_by_analogy": true}], "energy_above_that_mixture_meV_per_atom": 2}, "structure": {"cell": {"a": 7.264, "c": 9.838}, "sites": [["Tl", "4d", 0, 0.5, 0.25], ["Se", "2a", 0, 0, 0], ["Br", "8h", 0.2503, 0.2503, 0], ["Cl", "4e", 0, 0, 0.2444]], "relaxed_in": "r²SCAN+rVV10", "before_relaxation": {"source": "a calculated one, made by putting other elements into a structure from the Materials Project or the Crystallography Open Database and relaxing it with the learned potential PET-OMat", "space_group": "I4/m", "cell": {"a": 7.424, "c": 10.681}, "sites": [["Tl", "4d", 0, 0.5, 0.25], ["Se", "2a", 0, 0, 0], ["Br", "8h", 0.2091, 0.2819, 0], ["Cl", "4e", 0, 0, 0.2272]]}}, "notes_on_the_results": {"notes": ["DFT reaches this structure both by itself and after a learned potential has taken the relaxation's first steps. No distortion of lower symmetry was looked for, except any that an order of spins or orbitals brings, so the crystal may be unstable against one.", "The crystal's relaxation began in space group I4/m with 9 atoms in the primitive cell, and ended within 0.03 Å of the higher symmetry of space group I4/mmm.", "Through its 8 Br, Tl shares faces with 2 Tl, edges with 4 Tl and 4 Se, and corners with 8 Tl. Through its 4 Br and 2 Cl, Se shares edges with 8 Tl.", "The formation energy is relative to hcp Tl, trigonal Se, solid Br₂ and Cl₂ molecules.", "No moments survive from a start with parallel spins.", "The band gap is indirect, from a point near k = (0.39, 0.39, 0.05) to the zone-boundary point k = (0.5, 0, 0.5). The least direct gap lies at the zone-boundary point k = (0.5, 0, 0.5). Here k is in the reciprocal axes of the conventional cell."], "on_the_method": {"known_error": "On compounds with a large volume per atom in our tests, it missed measured formation enthalpies by 0.06 eV per atom and volumes by 1.7% on average. Its competing phases and elements may have used any of our builds. Put on one zero, their energies agreed within 0.13 meV per atom in nine of ten, but about one magnetic run in fifty ended in another state."}}, "run_times": {"relaxation_and_ground_state": ["The learned potential PET-MAD, first guess at the structure, which DFT may not use (9 atoms): 13 s on 4 vCPUs (AMD EPYC).", "Our DFT code, r²SCAN+rVV10 single point, 3 runs (9 atoms): from 3 s (3×3×3 k-mesh) to 18 s (3×3×3 k-mesh, spin-polarised) on 4 vCPUs, summing to 32 s.", "Our DFT code, r²SCAN+rVV10 relaxation, 3 runs (9 atoms): from 8 s (3×3×3 k-mesh, 2 steps) to 19 s (45 k-points, 7 steps) on 4 vCPUs (Intel Xeon), summing to 41 s.", "Our DFT code, r²SCAN+rVV10 relaxation (9 atoms, 144 k-points, 2 steps): 5 s on 16 vCPUs (AMD EPYC).", "Our DFT code, r²SCAN+rVV10 single point with band energies, 3 runs (9 atoms, 4×4×4 k-mesh): from 8 s (bands at 46 k-points) to 15 s (bands at 15 k-points) on 4 vCPUs, summing to 31 s.", "Our DFT code, r²SCAN+rVV10+SOC single point with band energies (9 atoms, 3×3×3 k-mesh, bands at 10 k-points): 7 s on 16 vCPUs (AMD EPYC).", "Together these used 11 vCPU-minutes."]}}